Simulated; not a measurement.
{"formula": "La2CoAg", "space_group": "Amm2", "property": "relaxed structure and formation energy", "method": {"name": "r²SCAN", "program": "dft", "known_error": "On magnetic metals in our tests, it missed measured formation enthalpies by 0.08 eV per atom and volumes by 2% on average. Its competing phases and elements may have used any of our builds. Put on one zero, their energies agreed within 0.13 meV per atom in nine of ten, but about one magnetic run in fifty ended in another state."}, "notes": ["DFT took every step of the relaxation. No distortion of lower symmetry was looked for, except any that an order of spins or orbitals brings, so the crystal may be unstable against one.", "The hull is built from a list of measured and predicted phases of these elements, in the same method. Most of those were relaxed by a learned potential and then loosely by DFT, which in a few left the potential's cell as it was.", "In our tests the cohesive energies of 22 transition metals missed by 0.4 eV per atom on average, and a compound carries its elements' errors in proportion.", "The states at the Fermi level are averaged over about 0.1 eV.", "A label such as La1 counts that element's sites, in the structure's order.", "The formation energy is relative to double hcp La, ferromagnetic fcc Co (lower in r²SCAN than its usual form) and fcc Ag.", "r²SCAN puts the magnetic metals Cr, Fe and Co too low in energy beside many of their compounds, so one that has been made can seem unstable, most of all where that element is among its competing phases. In our tests, the formation energies of CoSb, Co₂P, Zr₂Co, HfCo₂, FeGe, FeSi and Cr₃Si lay about 0.1 to 0.2 eV per atom above measured ones, but those of Pt's alloys with Cr or Fe (CrPt₃, FePt, FePt₃ and Fe₃Pt) lay about as far below.", "r²SCAN can give a metal moments that are too large, or that the real one lacks, and can choose the wrong order."], "caution": "Some of these results are doubtful; see the notes after them.", "values": {"formation_energy_eV_per_atom": -0.043, "energy_above_hull_meV_per_atom": 126, "cohesive_energy_eV_per_atom": 3.91, "band_gap_eV": 0.0, "states_at_fermi_level_per_eV_per_atom": 0.67, "unenhanced_sommerfeld_coefficient_mJ_per_K2_per_mol_of_atoms": 1.57, "density_g_per_cm3": 7.06, "volume_Å3_per_atom": 26.15, "magnetic_order": "antiferromagnetic", "kind_of_order_is_decided_in_this_method": true, "net_moment_μB_per_formula_unit": 0.0, "dimensions_of_bonding": 3, "is_polar": true, "nearest_neighbours_Å": {"Co–Ag": 2.96, "La–Co": 3.05, "La–Ag": 3.07}, "neighbours": {"La1": "3 Co (1 at 3.05 and 2 at 3.16 Å), 4 Ag at 3.20 Å and 8 La (2 at 3.92 and 6 at 3.94 Å)", "La2": "3 Ag (2 at 3.07 and 1 at 3.18 Å), 4 Co at 3.17 Å and 8 La (2 at 3.92 and 6 at 3.94 Å)", "Co": "2 Ag at 2.96 Å and 7 La (1 at 3.05, 2 at 3.16 and 4 at 3.17 Å)", "Ag": "2 Co at 2.96 Å and 7 La (2 at 3.07, 1 at 3.18 and 4 at 3.20 Å)"}, "shortest_distances_of_other_pairs_Å": {"Co–Co": 3.92, "Ag–Ag": 3.92}, "lowest_mixture_of_other_formulas": [{"formula": "LaCo", "space_group": "P6_3/mmc", "share_of_atoms": 0.5, "formation_energy_eV_per_atom": -0.07, "structure_is_from": "our own calculations"}, {"formula": "LaAg", "space_group": "Pnma", "share_of_atoms": 0.5, "formation_energy_eV_per_atom": -0.268, "structure_is_by_analogy": true}], "energy_above_that_mixture_meV_per_atom": 126}, "structure": {"cell": {"a": 4.819, "b": 3.919, "c": 11.079}, "sites": [["La", "2a", 0, 0, 0], ["La", "2b", 0.5, 0, 0.2817], ["Co", "2a", 0, 0, 0.7243], ["Ag", "2b", 0.5, 0, 0.5689]], "relaxed_in": "r²SCAN", "before_relaxation": {"source": "a guess, made by putting other elements into a known structure and scaling its cell", "space_group": "Amm2", "cell": {"a": 4.69, "b": 3.946, "c": 11.001}, "sites": [["La", "2a", 0, 0, 0], ["La", "2b", 0.5, 0, 0.2798], ["Co", "2a", 0, 0, 0.735], ["Ag", "2b", 0.5, 0, 0.5602]]}}, "notes_on_the_results": {"notes": ["Started from a learned potential's guess instead, DFT relaxes the crystal into another form, which isn't clearly lower.", "Another structure of this formula, one from Alexandria in space group P2_1/m, lies 58 meV per atom below the crystal. That structure has a formation energy of −0.101 eV per atom and 25.9 Å³ per atom, and is listed with 8 atoms in its primitive cell. On its own mesh of k-points, that structure's gap is zero in r²SCAN."]}, "run_times": {"relaxation_and_ground_state": ["The learned potential PET-OMat, first guess at the structure, which DFT may not use (4 atoms): 10 s on 4 vCPUs (Intel Xeon).", "r²SCAN single point, 13 runs: from 13 s (4 atoms, 420 k-points, light settings) to 69 s (8 atoms, 210 k-points, spin-polarised, light settings) on 4 vCPUs (Intel Xeon), summing to 7.7 min.", "r²SCAN single point, 3 runs (8 atoms, spin-polarised): from 16 s (432 k-points) to 36 s (240 k-points, light settings) on 16 vCPUs, summing to 82 s.", "r²SCAN relaxation, 3 runs (4 atoms): from 20 s (420 k-points, 2 steps) to 83 s (420 k-points, 14 steps) on 4 vCPUs (Intel Xeon), summing to 2.4 min.", "r²SCAN relaxation, 4 runs: from 8 s (4 atoms, 420 k-points, spin-polarised, 4 steps) to 1.8 min (4 atoms, 1,920 k-points, spin-polarised, 5 steps) on 16 vCPUs, summing to 2.5 min.", "r²SCAN single point with band energies (8 atoms, 432 k-points, bands at 204 k-points, spin-polarised): 29 s on 16 vCPUs (AMD EPYC).", "Together these used 1.8 vCPU-hours."]}}